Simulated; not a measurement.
{"formula": "Sr3Sc2ZrAs6", "space_group": "C2/m", "property": "Bader charges", "method": {"name": "r²SCAN+rVV10, with Bader's analysis of the density", "program": "our DFT code", "known_error": "In our tests on over 100 crystals, our DFT code's and VASP's mean charges of an element differed by 0.01 e in the median, and by about 0.3 e at most, in perchlorates, where our DFT code's match a calculation with all the electrons."}, "notes": ["A Bader charge is not an oxidation state: in a salt it's usually smaller, and in an alloy it also counts how the atoms share the space.", "Our own script averages the atoms' charges, and gives any maximum of the density on a bond between two like atoms of a non-metal or metalloid to those atoms.", "Electrons between the atoms, as in an electride, count as an atom's unless the density has a maximum there."], "structure": {"cell": {"a": 7.027, "b": 12.182, "c": 7.386, "beta": 108.54}, "sites": [["Sr", "2a", 0, 0, 0], ["Sr", "4g", 0, 0.3328, 0], ["Sc", "4h", 0, 0.1666, 0.5], ["Zr", "2d", 0, 0.5, 0.5], ["As", "4i", 0.239, 0, 0.7103], ["As", "8j", 0.2356, 0.3344, 0.7102]], "relaxed_in": "r²SCAN+rVV10", "starting_structure": "a calculated one from the Alexandria database"}, "values": {"mean_charges_e": {"Sr": 1.39, "Sc": 1.68, "Zr": 1.82, "As": -1.56}, "mean_basin_volumes_Å3": {"Sr": 19.1, "Sc": 11.5, "Zr": 14.7, "As": 34.1}}, "ground_state": {"method": "r²SCAN+rVV10", "program": "our DFT code", "energy_above_hull_meV_per_atom": 89, "magnetic_order": "none"}, "run_times": {"this_property": ["Our DFT code, r²SCAN+rVV10 single point with Bader charges (12 atoms, 288 k-points): 31 s on 16 vCPUs (Intel Xeon)."]}}